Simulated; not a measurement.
{"formula": "Ca2CrAl3", "space_group": "P6_3/mmc", "property": "orbital make-up of the electronic states", "method": {"name": "r²SCAN, with Löwdin's projections of the states", "program": "our DFT code", "known_error": "In our tests on 61 crystals, our DFT code and VASP agreed within 0.05 eV on a centre and 1 point on a share nine times in ten, but another choice of orbitals often changes a share by 10 to 60% of itself, and typically moves a centre by 0.1 eV, or by 0.3 for an early metal's d and 0.7 for a metal's p."}, "notes": ["Our DFT code projects the states on free atoms' orbitals, made orthogonal by Löwdin's method, and our own script averages over energy, so counts and shares are approximate.", "A shell's centre is the mean energy of the middle 80% of its filled states, over all its element's atoms, and its marks are the means around their 10% and 90% points. Its count includes its share of the bonds, so a formally empty shell has one too.", "Energies are from the Fermi level, and states are counted down to −17 eV. A shell may have gaps between its marks, so its centre is a mean and needn't be a level. Weight in a distant band can pull a mark far out, and the centre too.", "Densities of states are of both spins, and are converged to about 5%, except beside narrow peaks and in dips. Those at the Fermi level are averaged over about 0.1 eV, so beside a steep edge they take in its tail.", "The rest of the states lies in shells that aren't named, such as most elements' outer s, or in no orbital, as between the atoms. Most metals' empty p shells aren't projected on, so their neighbours' counts and shares take in part of that weight.", "The empty d shell of Ca is projected on for the shares, and not for the counts.", "The d shell of Ca is wide enough to take in part of the neighbours' states, so its weight at the Fermi level can be too high.", "The remaining notes are on the crystal's structure and ground state.", "r²SCAN puts the magnetic metals Cr, Fe and Co too low in energy beside many of their compounds, so one that has been made can seem unstable, most of all where that element is among its competing phases.", "r²SCAN can give a metal moments that are too large, or that the real one lacks, and can choose the wrong order."], "caution": "The crystal's structure or ground state is in some doubt; see the notes after the results.", "values": {"filled_shells": {"Cr 3d": {"electrons_per_atom": 5.0, "centre_eV": -1.97, "lower_mark_eV": -3.1, "upper_mark_eV": -1.0}, "Al 3p": {"electrons_per_atom": 2.7, "centre_eV": -2.36, "lower_mark_eV": -5.8, "upper_mark_eV": -0.5}}, "states_at_the_fermi_level_per_eV_per_atom": 0.42, "mean_states_per_eV_per_atom_in_ranges_from_the_fermi_level": {"−1.5 to 0 eV": 0.59, "−0.3 to 0 eV": 0.41, "0 to 0.3 eV": 0.38, "0 to 1.5 eV": 0.5}, "shares_at_the_fermi_level_percent": {"Al 3p": 46, "Ca 3d": 25, "Cr 3d": 16, "the rest": 13}, "states_at_the_fermi_level_per_eV_per_atom_of_its_element": {"Ca 3d": 0.32, "Cr 3d": 0.41, "Al 3p": 0.39}}, "structure": {"cell": {"a": 5.701, "c": 9.128}, "sites": [["Ca", "4f", "1/3", "2/3", 0.0605], ["Cr", "2a", 0, 0, 0], ["Al", "6h", 0.8357, 0.6714, 0.25]], "relaxed_in": "r²SCAN", "starting_structure": "a calculated one from the Alexandria database"}, "ground_state": {"method": "r²SCAN", "program": "our DFT code", "energy_above_hull_meV_per_atom": 15, "magnetic_order": "antiferromagnetic"}, "notes_on_the_results": {"notes": ["Within 1.5 eV of the Fermi level the density of states, per eV and atom and averaged over about 0.1 eV, is highest (0.78) at −1.45 eV. It stays above half of that from −2.73 to −0.28 eV, which reaches beyond those 1.5 eV. Within 1.5 eV of the Fermi level it is lowest (0.33) at +0.30 eV.", "The remaining notes are on the crystal's structure and ground state.", "A non-collinear magnetic order, of which none was calculated, is likely to be lower.", "In its magnetic order, a distortion strains the crystal by up to 0.6%, which is averaged out in the structure that is given."]}, "run_times": {"this_property": ["Our DFT code, r²SCAN single point with density of states, 2 runs (24 atoms, 96 k-points, 672-point k-mesh for the density of states, spin-polarised): 3.9 min each on 16 vCPUs (Intel Xeon).", "Of these, the runs added for the analysis of the shells (methods run: r²SCAN) used 62 vCPU-minutes.", "Of these, the runs added for the analysis of the Fermi level (methods run: r²SCAN) used 62 vCPU-minutes.", "A calculation may also rest on runs that weren't added for it."]}}